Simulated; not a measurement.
{"formula": "SmCdGa", "space_group": "P-62m", "property": "phonon spectrum", "method": {"name": "harmonic phonons by finite displacements in r²SCAN", "program": "Our DFT code for the forces and phonopy 4.13 for the interpolation, with our own scripts for the force constants and sums", "known_error": "In our tests on crystals that r²SCAN makes metals without moments, the entropy at 298 K was typically 2% from the measured one and at worst 13% too low (13 crystals), the highest optical frequency at Γ, without any longitudinal shift, typically 4% and at worst 14% (14), and the zone's boundary wasn't tested."}, "notes": ["The force constants are from frozen waves at 6 distinct wavevectors, on a superlattice that is at least 14 Å across.", "The electrons are smeared by 0.15 eV, which weakens any anomaly that comes from the Fermi surface.", "The sums over the modes are given whether or not the crystal survives to each temperature, and leave out anharmonicity, thermal expansion and the electrons' part.", "The sums also lack the part of the 4f electrons that are held in the core.", "The k-points can move a metal's low modes far: in our tests a denser mesh raised one by half in one metal, and made a large imaginary one real in another.", "An instability that the Fermi surface causes between the calculated wavevectors could be missed, as could a weak one to a uniform strain.", "The Debye temperature is that of a Debye spectrum with the same mean frequency, and can lie far from the usual one, which rests on the sound waves.", "The dispersion's lines are in the reciprocal axes of the conventional cell, and run from Γ up to the wave that doubles the primitive cell. A point with * is interpolated, which is least sure for the lowest branches, and can make a real mode imaginary.", "Our tests of these vibrations against measurement had no crystal with a partly filled 4f shell in the core.", "The remaining notes are on the crystal's structure and ground state.", "Sm is calculated as trivalent, with its 4f electrons held in the core, so their moment and levels are left out. Its PAW file is pslibrary's, regenerated with an added f projector that was set by agreement with VASP."], "caution": "The crystal's structure or ground state is in some doubt; see the notes after the results.", "values": {"has_imaginary_modes": false, "highest_frequency_cm-1": 181, "optical_frequencies_at_gamma_cm-1": [83, 86, 86, 88, 88, 90, 90, 92, 92, 97, 97, 113, 113, 128, 132, 132, 139, 147, 147, 157, 167, 167, 170, 170], "frequencies_at_zone_boundary_cm-1": {"M": [47, 58, 59, 64, 78, 81, 83, 92, 92, 92, 98, 99, 101, 102, 102, 108, 113, 129, 133, 136, 149, 152, 156, 167, 169, 172, 173], "L": [56, 64, 77, 77, 80, 80, 84, 88, 89, 93, 94, 98, 101, 103, 109, 120, 127, 131, 149, 154, 157, 158, 158, 164, 165, 171, 179], "A": [79, 79, 80, 80, 88, 88, 91, 93, 93, 93, 97, 99, 99, 102, 102, 103, 105, 119, 155, 157, 157, 158, 160, 160, 173, 175, 175]}, "dispersion_cm-1": {"(ζ, 0, 0)": {"ζ = 0": [0, 0, 0, 83, 86, 86, 87, 88, 90, 90, 92, 92, 97, 97, 113, 113, 128, 132, 132, 139, 147, 147, 157, 167, 167, 170, 170], "ζ = 1/4*": [29, 34, 50, 73, 78, 82, 83, 86, 91, 94, 96, 98, 98, 100, 110, 111, 125, 130, 130, 138, 148, 150, 156, 168, 169, 170, 171], "ζ = 1/2": [47, 58, 59, 64, 78, 81, 83, 92, 92, 92, 98, 99, 101, 102, 102, 108, 113, 129, 133, 136, 149, 152, 156, 167, 169, 172, 173]}, "(ζ, ζ, 0)": {"ζ = 0": [0, 0, 0, 83, 86, 86, 87, 88, 90, 90, 92, 92, 97, 97, 113, 113, 128, 132, 132, 139, 147, 147, 157, 167, 167, 170, 170], "ζ = 1/3*": [57, 57, 65, 67, 67, 69, 95, 95, 96, 98, 99, 99, 99, 99, 104, 108, 108, 119, 135, 135, 152, 152, 155, 170, 170, 170, 171], "ζ = 1/2": [47, 58, 59, 64, 78, 81, 83, 92, 92, 92, 98, 99, 101, 102, 102, 108, 113, 129, 133, 136, 149, 152, 156, 167, 169, 172, 173]}, "(0, 0, ζ)": {"ζ = 0": [0, 0, 0, 83, 86, 86, 87, 88, 90, 90, 92, 92, 97, 97, 113, 113, 128, 132, 132, 139, 147, 147, 157, 167, 167, 170, 170], "ζ = 1/4": [49, 49, 67, 82, 82, 88, 90, 92, 92, 95, 95, 97, 98, 98, 110, 110, 117, 122, 147, 153, 153, 156, 165, 165, 166, 173, 173], "ζ = 1/2": [79, 79, 80, 80, 88, 88, 91, 93, 93, 93, 97, 99, 99, 102, 102, 103, 105, 119, 155, 157, 157, 158, 160, 160, 173, 175, 175]}}, "density_of_states": {"bin_width_cm-1": 10, "percent_of_modes": [0, 0, 0, 1, 2, 3, 4, 9, 11, 15, 12, 5, 5, 2, 3, 13, 8, 7, 0]}, "mean_frequency_cm-1": 114, "mean_frequency_by_element_cm-1": {"Sm": 100, "Cd": 99, "Ga": 142}, "debye_temperature_of_the_mean_frequency_K": 218, "widest_gap_cm-1": 0, "zero_point_energy_meV_per_atom": 21.2, "vibrational_free_energy_meV_per_atom": {"50 K": 20, "100 K": 14, "200 K": -12, "298 K": -50, "600 K": -210, "1000 K": -483}, "vibrational_entropy_J_per_K_mol_atoms": {"50 K": 5.8, "100 K": 16.9, "200 K": 32.2, "298 K": 41.7, "600 K": 58.9, "1000 K": 71.6}, "isochoric_heat_capacity_J_per_K_mol_atoms": {"50 K": 11.5, "100 K": 19.8, "200 K": 23.5, "298 K": 24.3, "600 K": 24.8, "1000 K": 24.9}, "isochoric_specific_heat_at_298_K_J_per_g_K": 0.219, "mean_on_site_force_constant_N_per_m": {"Sm": 96, "Cd": 72, "Ga": 88}, "rms_displacement_along_one_axis_at_298_K_Å": {"Sm": 0.083, "Cd": 0.095, "Ga": 0.089}, "rms_displacement_along_one_axis_at_0_K_Å": {"Sm": 0.035, "Cd": 0.041, "Ga": 0.043}, "rms_displacement_by_axis_at_298_K_Å": {"Sm": {"c": 0.082, "perpendicular to c": 0.084}, "Cd": {"c": 0.1, "perpendicular to c": 0.092}, "Ga": {"c": 0.087, "perpendicular to c": 0.089}}}, "structure": {"cell": {"a": 7.317, "c": 4.44}, "sites": [["Sm", "3f", 0.4217, 0, 0], ["Cd", "3g", 0.7521, 0, 0.5], ["Ga", "1a", 0, 0, 0], ["Ga", "2d", "1/3", "2/3", 0.5]], "relaxed_in": "r²SCAN", "starting_structure": "a calculated one from the Materials Project"}, "ground_state": {"method": "r²SCAN", "program": "our DFT code", "energy_above_hull_meV_per_atom": 0, "magnetic_order_without_4f_moments": "none"}, "notes_on_the_results": {"notes": ["The zone's boundary is listed only where a wave doubles the cell. The softest mode there has 61% of its kinetic energy on Sm, 22% on Cd and 18% on Ga, and moves the atoms mostly perpendicular to c. Sm moves furthest.", "The spectrum has no gap wider than 6 cm⁻¹.", "The remaining notes are on the crystal's structure and ground state.", "Only estimates put some other structures of this formula higher, so one may still be lower. They rest partly on a stored DFT result in VASP's r²SCAN, shifted by a fit to the scale of our DFT code's r²SCAN, and partly on a structure that a learned potential relaxed, and DFT didn't."]}, "run_times": {"this_property": ["Our DFT code, r²SCAN single point (9 atoms, 576 k-points): 52 s on 4 vCPUs (Intel Xeon).", "Our DFT code, r²SCAN single point, 39 runs: from 24 s (9 atoms, 576 k-points) to 10 min (36 atoms, 144 k-points) on 16 vCPUs, summing to 2.6 h.", "phonopy, phonon spectrum and thermal properties from given force constants (9 atoms): 2 s on 4 vCPUs (Intel Xeon).", "phonopy, phonon density of states from given force constants (9 atoms): 1 s on 4 vCPUs (Intel Xeon).", "phonopy, phonon dispersion from given force constants (9 atoms): 1 s on 4 vCPUs (Intel Xeon).", "Together these used 42 vCPU-hours."]}}